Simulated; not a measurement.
{"material": "amorphous Hf₈₃Si₁₇ oxide", "family": "amorphous high-κ oxides", "design": {"base": "Hf", "second": "Si", "second_percent": 17, "third": null, "third_percent": 0, "fourth": null, "fourth_percent": 0, "nitrogen": 0}, "nominal_atomic_percent": {"Hf": 27.67, "O": 66.67, "Si": 5.67}, "method": "One cell of this glass, which learned potentials quenched from the melt and DFT then relaxed. One cell's values scatter about the glass's. Springs kept the hot anions from pairing. So fast a quench leaves more disorder than a real glass has, and the composition may really crystallise or unmix. VASP then calculated the cells in r²SCAN+rVV10 at one k-point, without spin. A cell counts as relaxed if no force is over 0.15 eV/Å. A learned potential proposes how the ions follow a strain or a field, and directions in which it slides are pinned. That can leave one cell's modulus a fifth too high. The moduli are Voigt's averages, an upper bound. Neighbours are counted within 1.32 times the cation's usual distance to its three nearest anions, and their means are over the cations. The mean bond length averages each kind of bond's median. The formation energy is from the elements' crystals and molecules, whose runs had their own cutoff and k-meshes, with no correction. The electrons' responses are plain r²SCAN's. The spectrum is of independent electrons on a finer mesh, with the empty bands raised by HSE06's shift. Tauc's line is fitted where α is 30,000 to 200,000 per cm, and no gap is given where it ends well below the cells' lowest transitions. The index is at 633 nm, from ε∞ in a finite field, with that spectrum's dispersion.", "check_against_measurements": {"summary": "Against measurements on dense films and bulk glasses of oxides and oxynitrides, this method's mean error, and its root-mean-square error in a change, were: density 1% low and 5% (45 cases); Young's modulus 18% low and 21% (29 cases); index 1% high and 3% (34 cases); dielectric constant κ 3% low and 37% (76 cases); Tauc gap 13% low and 23% (31 cases, and 1 with no value). Over amorphous materials of all sorts, they were 1% high and 2% for 50 bond lengths, and 1% high and 13% for 53 coordination numbers. No formation energy or thermal conductivity was compared.", "properties": {"density": {"bar": "met", "least_change_taken_as_resolved": "12%"}, "Young's modulus": {"bar": "missed, with an error in a change of 21% (23% among films), against a bar of 11% and 64% for predicting no change", "least_change_taken_as_resolved": "26%"}, "refractive index": {"bar": "missed, with an error in a change of 4.1% among films, against a bar of 3.5% and 19% for predicting no change", "least_change_taken_as_resolved": "7%"}, "dielectric constant κ": {"bar": "missed, with an error in a change of 37% (45% among films), against a bar of 15% and 90% for predicting no change", "least_change_taken_as_resolved": "57%"}, "Tauc gap": {"bar": "missed, with an error in a change of 23%, against a bar of 9% and 39% for predicting no change", "least_change_taken_as_resolved": "26%"}, "mean bond length": {"bar": "missed, with an error in a change of 2.7% among films, against a bar of 2% and 22% for predicting no change", "least_change_taken_as_resolved": "4%"}, "mean coordination number": {"bar": "missed, with an error in a change of 13% (15% among films), against a bar of 10% and 69% for predicting no change", "least_change_taken_as_resolved": "17%"}}}, "atoms_in_the_cell": {"Hf": 28, "O": 68, "Si": 6}, "density_g_per_cm3": 8.106, "youngs_modulus_gpa": 132.006, "mean_coordination": 5.706, "mean_bond_length_angstrom": 2.033, "formation_energy_ev_per_atom": -3.586, "bulk_modulus_gpa": 118.402, "shear_modulus_gpa": 50.223, "failures": [], "structure_from_the_learned_potential": {"cubic_cell_side_angstrom": 10.883, "positions_angstrom": {"Hf": [[1.304, 2.856, 5.255], [0.184, 8.482, 5.184], [7.085, 1.803, 1.752], [4.669, 6.308, 2.314], [2.525, 9.441, 7.601], [1.759, 0.248, 2.884], [6.055, 1.483, 5.472], [7.763, 5.535, 1.055], [1.342, 9.801, 10.495], [3.187, 1.626, 7.981], [9.568, 0.56, 4.231], [4.022, 2.572, 2.51], [8.925, 2.128, 7.022], [4.565, 9.096, 4.52], [4.607, 0.382, 0.217], [2.908, 6.376, 5.611], [8.898, 5.837, 6.848], [9.463, 9.316, 7.834], [7.843, 8.167, 4.368], [6.807, 9.033, 1.207], [7.676, 4.441, 3.932], [9.277, 0.581, 10.221], [2.24, 4.711, 8.742], [0.205, 5.725, 3.837], [10.108, 3.141, 2.115], [4.15, 8.134, 10.266], [9.912, 8.777, 1.723], [6.205, 8.401, 7.693]], "O": [[3.138, 6.976, 0.958], [9.043, 2.706, 9.048], [0.971, 3.04, 1.106], [6.292, 8.268, 5.747], [2.631, 2.587, 9.8], [8.583, 9.942, 0.577], [4.209, 4.678, 9.134], [4.406, 9.046, 8.29], [5.187, 10.684, 5.592], [7.079, 10.118, 8.172], [9.26, 5.065, 2.761], [2.556, 1.985, 3.946], [6.247, 8.705, 3.196], [0.455, 10.239, 4.331], [8.843, 3.956, 6.142], [10.543, 1.683, 5.826], [1.493, 7.282, 4.329], [10.871, 1.417, 2.988], [5.518, 6.907, 8.948], [9.102, 9.161, 5.717], [2.614, 0.361, 6.633], [6.046, 10.878, 1.64], [8.998, 1.803, 0.96], [8.202, 7.654, 7.826], [5.681, 9.504, 10.465], [7.895, 6.217, 5.042], [3.237, 9.963, 3.425], [0.557, 7.825, 0.668], [6.902, 1.764, 7.534], [6.631, 5.909, 2.848], [8.697, 9.886, 3.168], [1.991, 3.147, 7.211], [4.161, 7.092, 4.003], [10.438, 6.486, 5.866], [5.63, 7.335, 0.806], [3.978, 4.495, 2.393], [9.354, 0.403, 8.106], [5.235, 2.255, 0.882], [7.222, 0.998, 10.142], [9.575, 5.296, 8.642], [9.908, 7.675, 3.521], [4.927, 0.899, 9.031], [0.589, 10.145, 1.525], [6.411, 4.685, 7.736], [10.32, 9.56, 9.667], [8.453, 2.317, 3.41], [1.036, 5.702, 2.064], [0.437, 3.565, 9.487], [3.218, 8.445, 5.97], [5.65, 1.891, 3.498], [6.692, 5.047, 10.344], [8.339, 7.503, 1.25], [7.145, 3.795, 1.944], [8.004, 0.96, 5.516], [1.581, 5.673, 10.308], [2.179, 6.144, 7.447], [4.658, 2.652, 6.733], [4.495, 5.313, 6.113], [3.017, 1.118, 1.452], [1.848, 4.803, 4.919], [0.481, 9.012, 7.136], [6.358, 3.666, 5.292], [10.829, 3.702, 3.997], [2.224, 8.335, 9.39], [3.299, 9.683, 0.428], [0.416, 1.039, 10.388], [2.369, 0.028, 9.094], [9.396, 4.432, 0.284]], "Si": [[6.533, 0.713, 8.713], [9.744, 4.054, 9.619], [5.701, 5.288, 9.111], [1.55, 6.522, 0.776], [1.18, 2.472, 10.514], [5.415, 4.117, 6.539]]}}, "structure_relaxed_by_dft": {"cubic_cell_side_angstrom": 10.861, "positions_angstrom": {"Hf": [[1.293, 2.844, 5.236], [0.18, 8.463, 5.179], [7.072, 1.803, 1.724], [4.67, 6.302, 2.317], [2.51, 9.41, 7.589], [1.752, 0.256, 2.876], [6.034, 1.48, 5.457], [7.757, 5.528, 1.067], [1.345, 9.778, 10.484], [3.171, 1.617, 7.952], [9.542, 0.562, 4.227], [4.01, 2.565, 2.488], [8.912, 2.12, 7.01], [4.555, 9.077, 4.513], [4.583, 0.383, 0.196], [2.894, 6.366, 5.589], [8.86, 5.823, 6.837], [9.44, 9.291, 7.831], [7.816, 8.144, 4.357], [6.789, 9.025, 1.198], [7.675, 4.416, 3.933], [9.273, 0.587, 10.202], [2.237, 4.709, 8.71], [0.182, 5.713, 3.841], [10.106, 3.144, 2.106], [4.139, 8.106, 10.241], [9.89, 8.769, 1.728], [6.197, 8.393, 7.683]], "O": [[3.132, 6.948, 0.97], [9.034, 2.701, 9.032], [1.005, 3.028, 1.119], [6.277, 8.246, 5.736], [2.654, 2.572, 9.776], [8.563, 9.948, 0.588], [4.211, 4.668, 9.104], [4.389, 9.014, 8.271], [5.171, 10.655, 5.609], [7.082, 10.104, 8.165], [9.235, 5.062, 2.752], [2.556, 1.987, 3.926], [6.221, 8.695, 3.187], [0.451, 10.213, 4.305], [8.81, 3.942, 6.109], [10.52, 1.67, 5.813], [1.481, 7.267, 4.31], [10.858, 1.427, 2.995], [5.525, 6.891, 8.933], [9.08, 9.15, 5.708], [2.573, 0.355, 6.61], [6.019, 0.002, 1.624], [8.998, 1.818, 0.951], [8.176, 7.628, 7.81], [5.673, 9.488, 10.426], [7.871, 6.197, 5.038], [3.233, 9.943, 3.408], [0.57, 7.814, 0.694], [6.897, 1.77, 7.517], [6.633, 5.912, 2.846], [8.666, 9.869, 3.163], [1.974, 3.145, 7.189], [4.156, 7.073, 4.011], [10.406, 6.467, 5.853], [5.621, 7.32, 0.8], [3.984, 4.491, 2.416], [9.346, 0.401, 8.087], [5.217, 2.252, 0.862], [7.21, 1.014, 10.13], [9.575, 5.288, 8.617], [9.874, 7.659, 3.525], [4.918, 0.888, 8.992], [0.574, 10.143, 1.519], [6.424, 4.69, 7.707], [10.291, 9.536, 9.664], [8.436, 2.308, 3.387], [1.009, 5.661, 2.059], [0.453, 3.554, 9.478], [3.19, 8.436, 5.947], [5.632, 1.876, 3.48], [6.7, 5.02, 10.323], [8.322, 7.502, 1.251], [7.119, 3.792, 1.941], [7.98, 0.966, 5.498], [1.586, 5.667, 10.281], [2.177, 6.161, 7.437], [4.647, 2.643, 6.728], [4.478, 5.304, 6.113], [3.0, 1.107, 1.427], [1.824, 4.79, 4.919], [0.47, 8.984, 7.13], [6.332, 3.653, 5.268], [10.776, 3.694, 4.007], [2.21, 8.31, 9.375], [3.296, 9.645, 0.432], [0.43, 1.038, 10.362], [2.381, 0.024, 9.083], [9.395, 4.429, 0.289]], "Si": [[6.525, 0.722, 8.697], [9.739, 4.05, 9.602], [5.709, 5.271, 9.095], [1.544, 6.495, 0.786], [1.209, 2.464, 10.502], [5.407, 4.108, 6.527]]}}, "run_times": ["melt and quench on the learned potential PET-MAD-S 1.6 (with VASP's single points, to correct its pressure), 6 runs (99 to 102 atoms): 6,690 to 7,030 s each on 4 vCPUs (AMD EPYC).", "r²SCAN+rVV10 relaxation in VASP, 6 runs (99 to 102 atoms): 261 to 486 s each on 16 vCPUs (AMD EPYC, Intel Xeon).", "r²SCAN response to a field in VASP, 4 runs (99 to 102 atoms): 1,370 to 1,808 s each on 16 vCPUs (AMD EPYC).", "r²SCAN+rVV10 force constants in VASP, 4 runs (99 to 102 atoms): 556 to 794 s each on 16 vCPUs (AMD EPYC, Intel Xeon).", "r²SCAN+rVV10 elastic constants in VASP, 6 runs (99 to 102 atoms): 834 to 1,689 s each on 16 vCPUs (AMD EPYC, Intel Xeon).", "HSE06 levels in VASP, 4 runs (99 to 102 atoms): 196 to 325 s each on 16 vCPUs (AMD EPYC, Intel Xeon).", "r²SCAN optical spectrum in VASP, 4 runs (99 to 102 atoms): 475 to 932 s each on 16 vCPUs (AMD EPYC, Intel Xeon)."]}